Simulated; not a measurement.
{"formula": "KCu2H3P2O8F2", "space_group": "C2/m", "property": "relaxed structure and formation energy", "method": {"name": "r²SCAN", "program": "dft", "known_error": "On oxides and halides in our tests, it missed measured formation enthalpies by 0.07 eV per atom and volumes by 1% on average."}, "notes": ["A learned potential took the relaxation's first steps, and DFT finished it. No distortion of lower symmetry was looked for, except any that an order of spins or orbitals brings, so the crystal may be unstable against one.", "The hull is built from a list of measured and predicted phases of these elements, in the same method. Most of those were relaxed by a learned potential and then loosely by DFT, which in a few left the potential's cell as it was.", "In our tests the cohesive energies of 22 transition metals missed by 0.4 eV per atom on average, and a compound carries its elements' errors in proportion.", "A label such as H1 counts that element's sites, in the structure's order.", "Our list of phases has no other structure of this formula, so none was compared.", "r²SCAN can choose the wrong magnetic order, or give one to a crystal that really has none."], "caution": "Some of these results are doubtful; see the notes after them.", "structure": {"cell": {"a": 9.084, "b": 6.35, "c": 7.827, "beta": 118.35}, "sites": [["K", "2a", 0, 0, 0], ["Cu", "4f", 0.25, 0.25, 0.5], ["H", "2c", 0, 0, 0.5], ["H", "4i", 0.1974, 0, 0.7076], ["P", "4i", 0.4352, 0, 0.2389], ["O", "4i", 0.151, 0, 0.5678], ["O", "4i", 0.3133, 0, 0.3176], ["O", "8j", 0.0357, 0.2988, 0.2717], ["F", "4i", 0.3179, 0, 0.0075]], "relaxed_in": "r²SCAN", "before_relaxation": {"source": "a calculated one from the Materials Project", "space_group": "C2/m", "cell": {"a": 9.187, "b": 6.493, "c": 7.98, "beta": 119.12}, "sites": [["K", "2a", 0, 0, 0], ["Cu", "4f", 0.25, 0.25, 0.5], ["H", "2c", 0, 0, 0.5], ["H", "4i", 0.204, 0, 0.7062], ["P", "4i", 0.4348, 0, 0.2399], ["O", "4i", 0.1514, 0, 0.5656], ["O", "4i", 0.3113, 0, 0.3134], ["O", "8j", 0.0345, 0.3005, 0.2722], ["F", "4i", 0.3191, 0, 0.0073]]}}, "values": {"formation_energy_eV_per_atom": -1.827, "energy_above_hull_meV_per_atom": 5, "cohesive_energy_eV_per_atom": 4.43, "band_gap_eV": 1.47, "gap_is_direct": false, "least_direct_gap_eV": 1.55, "density_g_per_cm3": 3.32, "volume_Å3_per_atom": 11.04, "magnetic_order": "antiferromagnetic", "kind_of_order_is_decided_in_this_method": true, "net_moment_μB_per_formula_unit": 0.0, "dimensions_of_bonding": 3, "is_polar": false, "nearest_neighbours_Å": {"H–O": 0.97, "P–O": 1.5, "P–F": 1.61, "Cu–O": 1.94, "K–O": 2.75}, "neighbours": {"K": "6 O at 2.75 Å and 2 F at 2.86 Å", "Cu": "6 O (2 at 1.94, 2 at 2.02 and 2 at 2.38 Å) [CuO₆ octahedron, uneven bonds, angles 84 to 96°]", "H1": "2 O at 1.21 Å (180° apart)", "H2": "1 O at 0.97 Å, facing 1 F at 2.07 Å (O–H···F 175°)", "P": "3 O (1 at 1.50 and 2 at 1.52 Å) and 1 F at 1.61 Å", "O1": "2 H at 0.97 and 1.21 Å (107° apart) and 2 Cu at 2.02 Å (Cu–O–Cu 104°)", "O2": "1 P at 1.50 Å, 2 Cu at 2.38 Å and 1 K at 2.75 Å", "O3": "1 P at 1.52 Å, 1 Cu at 1.94 Å (P–O–Cu 123°) and 1 K at 2.75 Å", "F": "1 P at 1.61 Å and 1 K at 2.86 Å"}, "shortest_distances_of_other_pairs_Å": {"Cu–Cu": 3.18, "K–Cu": 3.81}, "lowest_mixture_of_other_formulas": [{"formula": "CuHPO4", "space_group": "R-3", "share_of_atoms": 0.583, "formation_energy_eV_per_atom": -1.654, "structure_is_from": "the Materials Project"}, {"formula": "K(HF)(H2PO4)", "space_group": "P2_1/c", "share_of_atoms": 0.278, "formation_energy_eV_per_atom": -1.926, "structure_is_from": "the Materials Project"}, {"formula": "KCuF3", "space_group": "I4/mcm", "share_of_atoms": 0.139, "formation_energy_eV_per_atom": -2.39, "structure_is_from": "the Materials Project"}], "energy_above_that_mixture_meV_per_atom": 5}, "notes_on_the_results": {"notes": ["The lowest orders that were compared lie within 1 meV per magnetic atom of each other, so in this method the crystal would order only below about 10 K, if at all, unless other pairs of spins couple more strongly.", "The formation energy is relative to bcc K, fcc Cu, H₂ molecules, black P (measured enthalpies start from red P or else from white P, which lies higher), O₂ molecules and F₂ molecules.", "The relaxed crystal is itself among the listed phases, one from the Materials Project, and the Materials Project or the COD lists a sample in its space group.", "The band gap is indirect, from the zone-boundary point k = (0, 0, 0.5) to the zone-boundary point k = (0.5, 0.5, 0). The least direct gap lies at the zone-boundary point k = (0, 0, 0.5). Here k is in the reciprocal axes of the conventional cell.", "Without a U, the gap in r²SCAN of a compound with moments on an open d shell can be several times too narrow."]}, "run_times": {"relaxation_and_ground_state": ["The learned potential PET-MAD, first guess at the structure, which DFT may not use (18 atoms): 12 s on 4 vCPUs (AMD EPYC).", "r²SCAN single point, 7 runs (18 atoms): from 5 s (48 k-points, light settings) to 28 s (60 k-points, spin-polarised, light settings) on 4 vCPUs, summing to 1.9 min.", "r²SCAN single point, 10 runs (spin-polarised): from 7 s (36 atoms, 30 k-points, light settings) to 41 s (72 atoms, 16 k-points, light settings) on 16 vCPUs, summing to 3.1 min.", "r²SCAN single point (18 atoms, 192 k-points, spin-polarised): 9 s on one H100 GPU.", "r²SCAN relaxation (18 atoms, 48 k-points, spin-polarised, 6 steps): 19 s on 16 vCPUs (AMD EPYC).", "r²SCAN single point with band energies, 3 runs (18 atoms, 192 k-points, spin-polarised): from 26 s (bands at 190 k-points) to 33 s (bands at 17 k-points) on 16 vCPUs, summing to 89 s.", "Together these used 87 vCPU-minutes and 9 s of an H100."]}}